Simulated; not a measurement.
{"defect": "a dangling bond on Ge, backed by three Ge", "passivant": "H", "place": "0.6 Å into the Ge from interface 2, the lower (001) face of Ge under HfO₂", "stack": "HfO₂ on Ge(001)", "series": ["one dangling bond's passivants (at H107, a dangling bond on Ge, backed by three Ge) in a stack of HfO₂ on Ge(001), by the passivant", "H on the dangling bonds in a stack of HfO₂ on Ge(001)"], "model": "The clean cell has 215 atoms and is 11.4 × 11.4 Å in the plane. It repeats 15 Å of Ge and 13 Å of amorphous HfO₂, with no vacuum. The cell is a periodic stack of 15 Å of Ge(001), at its own r²SCAN lattice in the plane, and 13 Å of amorphous HfO₂, of about 10.0 g/cm³. The channel's two faces have 24 Ge–O and 4 Ge–H bonds, and 2 Ge–Ge between their own atoms. The film has just enough oxygen to close every shell. The learned potentials NEP89 and PET-MAD melted the film and cooled it over about 160 ps, with restraints that kept the faces' chosen bonds, the layers and a small dipole, and kept it from crystallising. It was chosen from several such quenches for a clean gap and a weak field in the channel, in r²SCAN. r²SCAN made and undid 12 defects in it, to let it settle, and relaxed its atoms and its period. A real interface has many local structures, and this is only one model.", "method": "Plane-wave PAW DFT in our DFT code, with waves that fade out about a cutoff of 510 eV and end at 561, the one k-point (¼, ¼, ¼) and 0.01 eV of Gaussian smearing. The meta-GGA r²SCAN and the screened hybrid HSE06 each relaxed all the atoms, at a fixed lattice. The learned potential PET-MAD, which knows no charge, relaxed 8 starts of the bare defect and 12 with the passivant, and proposed their forms. Rough neutral single points, and then the relaxed states' orbitals, suggested which charges could be stable with the Fermi level between about -1.6 and 2.5 eV on HSE06's scale below. No charge past ±4 was tried, nor past ±2 in a cell that differs from the clean one only by an O atom or an added H. r²SCAN relaxed the likeliest forms, and any that were built by rule, with the charge +1, 0 or −1 when bare and 0 with the passivant. In each charge that the passivated one held, it also relaxed any new form among the lowest two that another learned potential found from those forms and 32 or more distortions. HSE06 relaxed the lowest of them, and further starts. Each charge's lowest state was then solved again with a free spin and a search for lower electronic states. A charge counts only if it stays at the defect, and its periodic images are removed by this study's own solution of Komsa and Pasquarello's model for layered dielectrics. The single points are only of the charges that HSE06 holds. So small a cell can't show a shallow level. A layer's band edges are calculated apart, in the same functional on a k-mesh, and lined up by the potential at its inner atoms. They are the bulk material's, and lack a thin layer's confinement, though a monolayer's are those of the lone sheet. A crystal's have r²SCAN's shift from spin–orbit coupling, which nothing else has, and a glass's lie in the tails of its bands. No energy has vibrations or temperature.", "known_errors": "Against 10 measured activation energies of H₂'s reaction with dangling bonds and of the H's loss, with zero-point terms, HSE06 was 0.35 eV off on average (16% of their size). That missed our marks, but beat predicting no change between like cases. The others' mean misses were: HISS 0.36 eV (17%), r²SCAN 0.39 eV (18%). At the Si and Ge of a channel, its barriers counted from H₂ in the gas were on average 0.33 eV too low (21%), and its energies to free an H atom 0.48 eV too high (18%). Some of the measured barriers count from H₂ dissolved in the oxide, which could move that first error by 0.1 eV (6%) either way. Those are all in Si, SiGe, SiC or SiO₂, and no other material's, passivant's or step's energy was checked. r²SCAN's anharmonic X–H stretches were on average 2.6% from 12 measured ones, some of them on free surfaces. That failed our check, as it did no better between like cases than predicting no change. Against 10 measured levels of dangling bonds at Si and SiC under SiO₂, HSE06 was 0.58 eV off on average (28% of the gap). That failed our check, as it did no better between like cases than predicting no change. On Si its +1/0 levels were on average 0.31 eV too low (28%), and its 0/−1 levels 0.13 eV too high (12%). On SiC those of a C adatom over a second-layer C, which may not be the measured centre, were 2.01 eV too high (62%). Against 46 measured levels of main-group defects in bulk crystals, placed in the middle of such stacks' channels, HSE06 gave a value for 43, and was 0.13 eV off on average (7% of the gap). That missed our marks, but beat predicting no change between like cases. Against 24 measured levels of transition metals placed likewise, HSE06 was 0.18 eV off on average (13% of the gap). That passed our check. Against 9 measured levels in insulators, which are less surely assigned, HSE06 gave a value for 7, and was 0.54 eV off on average (8% of the insulator's calculated gap), mostly too low. That missed our marks, but beat predicting no change between like cases. Against 36 measured valence offsets at insulators, HSE06 was 0.73 eV off on average (36% of their size), mostly too low. That missed our marks, but beat predicting no change between like cases. HSE06's isotropic hyperfine couplings were a median of 22% from 9 measured ones. That missed our marks, but beat predicting no change between like cases. This stack's HSE06 barrier for holes from Ge into amorphous HfO₂, as a mean over its interfaces, is 0.86 eV (32%) under the median of 6 laboratories' measurements, which span 0.6 eV. This stack's HSE06 barrier for electrons from Ge into amorphous HfO₂, as a mean over its interfaces, is 1.05 eV (53%) over the median of 3 laboratories' measurements. A 4×4 k-mesh moved r²SCAN's formation energies of seven defects by up to 0.03 eV (about 1%) in a stack on Si that is 12 Å wide, and a Si vacancy's by 0.18 eV (about 5%) in one of 11 Å. The search for forms had one round unless the method says two, and it can miss a lower one, above all in a glass. After one round, a harder search put some charge over 0.1 eV lower in r²SCAN in 18 of 70 random defects, by 0.55 eV on average (19% of those formation energies) and up to 1.3. After two, a third round did so in 8 of 50 others, by 0.47 eV on average (23% of those formation energies) and up to 1.0. A state with fewer than two unpaired electrons had our DFT code's light search for lower electronic states, and its standard one lowered none of 180 such states. In 139 defects, VASP's r²SCAN levels on the same structures differed by 0.02 eV on average (0.8% of the first layer's HSE06 gap). In 73 cases drawn at random, a wider search from another seed found a passivated form over 0.1 eV lower in r²SCAN for 21, by up to 3.44 eV (74% of its binding energy). In 69 cases, VASP's r²SCAN binding energy on the same structures differed by 0.03 eV on average (0.5%).", "notes": ["The passivated site is the clean stack's own, which was built round this H.", "In each charge the search preferred forms in which the passivant stays as a cap on that atom. One with other bonds can be lower.", "The lone interstitial: In HSE06's charge +1 it brings the new bonds Ge42–H216, Ge53–H216, O125–Hf202 and Hf131–O198. In HSE06's charge −1 it brings the new bond Ge29–H216. In charge +1 the atoms ended in different forms in HSE06 and r²SCAN, so part of their difference is one of structure.", "Bare: At a level outside the gap of Ge, one of the two charges would in time give its carrier to those bands. It stays at the defect here, since this thin cell's gap is wider or its own atoms hold it.", "With the passivant: No other charge was run, as no form had an orbital at the defect that could take one in that range. This cell can't show a shallow level.", "With the passivant: The defect may have further levels in its own layer's wider gap, since a charge whose orbital lies in the bands of Ge can't be kept on it here."], "conventions": "Edges, levels and orbitals count from each functional's own valence edge of Ge, where that layer comes nearest to the bare defect, though a lone interstitial inside that layer counts from the edge at its own place. A built-in field makes that edge vary with depth, which moves any energy that changes the charge. A binding energy is what it takes to remove the passivant, and a reaction energy is negative where passivation gives energy off. An energy at an edge or at mid-gap has the Fermi level there in Ge, and each defect in its lowest held charge. Atoms keep their numbers in the clean stack, added ones follow those, and z runs across the layers. Each near atom is at its periodic image nearest the defect, so a bond may cross the cell's edge. An IAO charge is an atom's charge in our DFT code's intrinsic atomic orbitals.", "band_edges_eV": {"HSE06": {"Ge": {"valence": 0.0, "conduction": 0.67}, "amorphous HfO₂": {"valence": -1.79, "conduction": 3.76}}, "HISS": {"Ge": {"valence": 0.0, "conduction": 0.93}, "amorphous HfO₂": {"valence": -2.1, "conduction": 4.25}}, "TASK": {"Ge": {"valence": 0.0, "conduction": 0.73}, "amorphous HfO₂": {"valence": -1.37, "conduction": 3.95}}, "r²SCAN": {"Ge": {"valence": 0.0, "conduction": 0.26}, "amorphous HfO₂": {"valence": -1.26, "conduction": 3.18}}, "G₀W₀ from HSE06, in the bulk crystal, on HSE06's scale, with no like correction to the defect's levels": {"known_error": "G₀W₀'s edges aren't shown to be better than the hybrids'.", "Ge": {"valence": -0.51, "conduction": 0.27}}}, "binding_energy_eV": {"against a free H atom": {"with both in charge 0": {"HSE06": 3.11, "HISS": 3.2, "r²SCAN": 3.14}, "at the valence edge": {"HSE06": 3.07, "HISS": 3.2, "r²SCAN": 2.9}, "at mid-gap": {"HSE06": 2.74, "HISS": 2.98, "r²SCAN": 2.76}, "at the conduction edge": {"HSE06": 2.4, "HISS": 2.52, "r²SCAN": 2.63}}, "against interstitial H, as found at one place 5.3 Å into the Ge": {"at the valence edge, where HSE06 gives that the charge +1": {"HSE06": 1.86, "r²SCAN": 1.87}, "at mid-gap, where HSE06 gives that the charge +1": {"HSE06": 1.86, "r²SCAN": 1.87}, "at the conduction edge, where HSE06 gives that the charge −1": {"HSE06": 1.38, "r²SCAN": 1.72}}}, "reaction_energy_at_mid-gap_eV": {"exchanging atoms with H₂ molecules": {"HSE06": -0.47, "HISS": -0.72, "r²SCAN": -0.43}}, "effect on the gap of Ge": {"bare, it has the charge −1 across the gap, as a fixed charge or an ionised acceptor; with the passivant, it is neutral across the gap": ["HSE06", "r²SCAN"], "bare, it has a deep level in the gap; with the passivant, it is neutral across the gap": ["HISS"]}, "lowest_held_charges_as_the_Fermi_level_rises_through_that_gap": {"bare": {"HSE06": ["−1"], "HISS": ["0", "−1"], "TASK": ["−1"], "r²SCAN": ["−1"]}, "passivated": {"HSE06": ["0"], "HISS": ["0"], "r²SCAN": ["0"]}}, "charge_transition_levels_eV": {"bare": {"+1/0": {"HSE06": -0.29, "HISS": -0.16, "TASK": -0.54, "r²SCAN": -0.5}, "0/−1": {"HSE06": -0.04, "HISS": 0.25, "TASK": -0.16, "r²SCAN": -0.24}}, "passivated": "No deep level was found."}, "agreement_of_the_functionals": {"spread_of_the_binding_energy_at_mid-gap": "0.24 eV, or 9% of HSE06's binding energy", "all_give_the_reaction_with_the_elements_one_sign": true, "all_give_one_effect_on_the_gap": false}, "bare_at_mid-gap_in_HSE06": [{"charge": "−1", "net_spin_moment_mu_B": 0, "atoms": [{"atom": "Ge5", "bonds_angstrom": {"Ge10": 2.511, "Ge13": 2.515, "Ge4": 2.609}, "bond_angles_degrees": [90.8, 93.7, 94.9], "iao_charge": -0.16, "iao_charge_in_the_clean_stack": 0.05}], "largest_move_of_a_host_atom_angstrom": {"within 5 Å": 0.51, "beyond": 0.06}, "included_correction_for_periodic_images_eV": 0.04}], "passivated_in_HSE06": [{"charge": "0", "net_spin_moment_mu_B": 0, "atoms": [{"atom": "Ge5", "bonds_angstrom": {"H107": 1.541, "Ge10": 2.434, "Ge13": 2.444, "Ge4": 2.533}, "bond_angles_degrees": [104.9, 105.9, 106.6, 112.1, 113.2, 113.6], "iao_charge": 0.05, "iao_charge_in_the_clean_stack": 0.05}, {"atom": "H107", "bonds_angstrom": {"Ge5": 1.541}, "iao_charge": -0.03, "iao_charge_in_the_clean_stack": -0.03}], "distances_across_the_defect_angstrom": {"Ge5–H107": 1.54}, "largest_move_of_a_host_atom_angstrom": {"within 5 Å": 0.0, "beyond": 0.0}, "included_correction_for_periodic_images_eV": 0.0, "near_atoms_angstrom": {"H107": [0.24, -0.2, -0.71], "Ge5": [-0.24, 0.2, 0.71], "Ge13": [1.6, 1.06, 2.07], "Ge10": [-1.14, -1.67, 1.98], "Ge4": [-2.04, 1.98, 0.71], "O121": [1.46, -1.0, -3.01], "O106": [-2.7, 2.35, -0.83], "Hf199": [2.99, -0.18, -2.12], "O111": [-0.39, 2.12, -2.99], "O101": [1.44, 3.46, -0.14], "O110": [3.35, 1.51, -0.82], "O206": [-2.17, -1.21, -2.85], "Ge8": [2.82, 2.48, 0.55], "O108": [3.24, -2.03, -0.77], "Hf129": [-1.42, 0.6, -3.79], "O176": [2.1, 1.95, -3.05], "Ge23": [0.3, 2.56, 3.5], "Ge18": [-2.56, -0.37, 3.49], "Ge9": [-3.87, 1.05, 2.0]}}], "hydrogen's_vibrations_in_r²SCAN": {"charge": "0", "stretches_with_only_that_bond's_atoms_moving_per_cm": [{"bond": "Ge5–H107", "length_angstrom": 1.542, "with_H": {"harmonic": 2021, "anharmonic_fundamental": 1945}, "with_D": {"harmonic": 1439, "anharmonic_fundamental": 1400}}], "harmonic_modes_of_its_H_with_all_other_atoms_held_per_cm": [536, 563, 2008], "their_zero_point_energy_eV": {"H": 0.193, "D": 0.136}}, "higher_forms_with_the_passivant": {"charge 0": {"r²SCAN": [{"eV_higher": 0.6, "net_spin_moment_mu_B": 0, "new_bonds_angstrom": {"O103–Hf199": 2.19, "O116–Hf188": 2.35, "Hf119–O164": 2.55, "O121–Hf129": 2.05, "Hf128–O192": 2.45, "Hf131–O198": 2.15, "O158–Hf162": 2.41, "Hf166–O173": 2.7}, "broken_bonds_angstrom": {"O102–Hf162": 3.0, "Hf119–O125": 3.3, "Hf119–O192": 3.52, "O121–Hf199": 3.86, "Hf128–O171": 3.11, "Hf142–O176": 3.01, "Hf153–O158": 3.46, "Hf153–O198": 3.4}}]}}, "run_times": ["r²SCAN relaxation in our DFT code, 38 runs (214 to 216 atoms): 165 to 2,362 s each on 16 vCPUs (AMD EPYC, AMD EPYC 9755, Intel Xeon, Intel Xeon 6975P-C).", "search of the defect's forms with the learned potential PET-MAD, 4 runs (214 to 216 atoms): 139 to 267 s each on 16 vCPUs (AMD EPYC).", "r²SCAN single point with a search for lower states in our DFT code, 9 runs (214 to 216 atoms): 178 to 691 s each on 32 vCPUs (AMD EPYC, AMD EPYC 9755, Intel Xeon).", "r²SCAN rough single points on the proposed forms in our DFT code, 7 runs (214 to 216 atoms): 74 to 474 s each on 16 vCPUs (AMD EPYC, Intel Xeon 6975P-C, Intel Xeon Platinum 8375C).", "HSE06 relaxation in our DFT code (215 atoms): 27 s on one H200.", "HSE06 single point with a search for lower states in our DFT code, 4 runs (214 to 215 atoms): 62 to 68 s each on one H200.", "HSE06 relaxation in our DFT code, 12 runs (214 to 216 atoms): 314 to 5,145 s each on 32 vCPUs (AMD EPYC, AMD EPYC 9755, Intel Xeon).", "HISS single point with a search for lower states in our DFT code, 4 runs (214 to 215 atoms): 72 to 97 s each on one H200.", "TASK single point with a search for lower states in our DFT code, 4 runs (214 to 215 atoms): 187 to 402 s each on 32 vCPUs (AMD EPYC, Intel Xeon).", "relaxations with a learned potential, and not DFT, 7 runs (215 to 216 atoms): 5 to 12 s each on one shared H100.", "HSE06 single point with a search for lower states in our DFT code (215 atoms): 1,112 s on 60 vCPUs (AMD EPYC).", "HISS single point with a search for lower states in our DFT code (215 atoms): 85 s on one H100.", "r²SCAN displacements of hydrogen in our DFT code (215 atoms): 620 s on 16 vCPUs (AMD EPYC).", "HSE06 single point with a search for lower states in our DFT code, 3 runs (216 atoms): 62 to 68 s each on one H100."]}